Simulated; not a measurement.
{"material": "amorphous SiO₂/largely crystalline HfO₂ with an oxide layer of B, at 3.6×10¹⁴ cations/cm²", "family": "thinner and thicker dipole layers between amorphous silica and largely crystalline hafnia", "design": {"dopant": "B", "codopant": null, "share": 50, "cations": 4}, "added_cations_1e14_per_cm2": {"B": 3.63}, "method": "Learned potentials made this structure. NEP89 quenched the two films, and PET-MAD relaxed them, and then, with every mass set to 25 u, melted the middle of the stack at 5000 K, held it at 3200 K for 4.5 ps, cooled it to 1400 K in 9 ps and then to 100 K, and relaxed it. r²SCAN at 500 eV (PAW, Γ point, dipole correction) then relaxed it for up to 12 steps, towards 0.12 eV/Å. Atoms tagged 0 stayed where the potentials put them, and those tagged 2 moved as one body. The undoped stacks' and crystalline oxides' values were calculated beforehand in the DFT code, with the same PAW files. A threshold shift is the vacuum step of a blank, which is the same stack with a layer of HfO₂, less this stack's. The blank's layer has as many cations as this one. What HSE06 adds to the blank is taken from a blank with eight. No cell was tested for whether bonds still join the silica to the hafnia.", "check_against_measurements": "At this dose the method failed its check. With La, Al and Y, mean shifts from the blank were 0.165 V off, where predicting no shift gives 0.166, though the three came out in the measured order. From the stack with no layer, which wasn't the check's zero, they were 0.05 V off. The measured values were interpolated or scaled from other doses, and the other elements and quantities are unchecked at this one. No measured shift was compared for B.", "limits": "There is no silicon channel, gate metal or fixed charge, and the layer was put at the interface by hand. The potentials have no explicit long-range electrostatics. PET-MAD's energies favour large dipoles more than r²SCAN's do, so it probably exaggerates differences between layers. The slab's free faces can set its gap. The melt's height is fixed by an assumed volume for each oxide, which the added thickness mostly repeats.", "note": "This is one small glass. Its step scatters from glass to glass by 0.6 to 1.2 V, depending on the layer, so only the mean of many is a prediction. A state's shares are as the DFT code divides it among the atoms, and another division would give other shares.", "zero_of_the_shifts": "The blank only adds HfO₂ to HfO₂, which should shift nothing, yet its vacuum step lies 0.21 ± 0.05 V from that of the stack with no layer, for an unknown cause. So the zero of these shifts is unsure by about that much, and those from the blank were mostly more negative than the measured ones. This layer's mean shift is negative from the blank and positive from the stack with no layer, so the calculation doesn't show which way it moves a threshold.", "threshold_shift_of_all_cells_V": {"mean": -0.098, "standard_error": 0.08, "cells": 127, "mean_from_the_stack_with_no_layer": 0.111}, "r2SCAN": {"vacuum_step_hafnia_less_silica_eV": -1.781, "slab_gap_eV": 3.88, "highest_filled_state_shares": {"O": 0.95, "Si": 0.01, "Hf": 0.02, "B": 0.01}, "lowest_empty_state_shares": {"O": 0.39, "Si": 0.0, "Hf": 0.61, "B": 0.0}, "threshold_shift_V": 0.249, "largest_force_left_eV_per_angstrom": 0.092, "dopants": {"B": {"effective_coordination_number": 2.99, "oxygen_bond_angstrom": 1.367, "share_of_its_oxygens_on_Si": 0.5, "share_of_its_oxygens_on_Hf": 0.5}}, "Si_O_Si_bridges": 41, "oxygens_on_one_Si": 14, "O_O_bonds": 0}, "structure_from_the_learned_potentials": {"cell_angstrom": [10.5, 10.5, 28.0], "elements": "O O O O O O Si O Si Si Si O O O O O Si Si Si O O O O O O Si Si Si O O O Si O O O O Si O O O O Si O O O O Si Si O O Si Si O O Si O O O O O Si Si Si Si O O O Si O O O Si O O Hf O O Hf Hf Hf O O O Hf O O O O Hf O O O Hf O O Hf O O O O Hf O Hf O O Hf O O O O O O Hf Hf Hf O Hf Hf O O O Hf Hf O Hf O O O Hf O Hf O O O O O O O O Hf Hf O O Hf O O O B B B O O B O", "tags": "0100011001001011101011011001110111101000011011110111000011000001101010102222111211211221221221212221112212222111221111111222111212112121212222111111111111", "positions_angstrom": [[2.609, 7.785, 8.467], [7.97, 9.267, 12.568], [5.663, 5.964, 8.684], [4.306, 8.141, 6.519], [8.296, 1.01, 6.356], [7.843, 1.31, 11.95], [7.031, 2.052, 13.147], [8.242, 5.737, 7.679], [5.286, 4.387, 8.618], [7.171, 6.329, 13.66], [10.488, 8.053, 6.633], [6.395, 3.799, 7.609], [0.842, 0.416, 14.608], [2.153, 3.563, 5.899], [5.315, 3.735, 10.072], [1.35, 9.973, 9.464], [1.933, 3.303, 12.151], [8.825, 5.439, 6.193], [1.303, 8.35, 9.235], [3.838, 4.085, 7.956], [4.949, 1.132, 10.455], [1.713, 6.827, 13.043], [0.274, 1.742, 6.189], [5.8, 2.81, 12.419], [3.211, 6.138, 15.072], [6.728, 1.001, 6.686], [0.624, 3.317, 6.433], [1.894, 5.709, 14.195], [7.875, 6.628, 9.971], [9.596, 10.271, 10.79], [6.477, 1.127, 8.314], [5.792, 0.208, 9.448], [9.967, 6.195, 11.71], [6.972, 9.957, 10.266], [3.342, 2.768, 11.61], [6.797, 8.0, 7.703], [0.246, 3.589, 9.677], [1.538, 8.068, 6.115], [9.853, 0.628, 8.383], [2.889, 5.972, 6.444], [6.051, 10.086, 6.262], [0.544, 7.339, 12.082], [0.381, 2.015, 10.1], [4.785, 4.361, 5.539], [10.444, 9.012, 16.43], [1.29, 4.115, 10.846], [1.212, 9.69, 15.62], [0.102, 0.472, 9.758], [9.567, 6.902, 5.895], [9.294, 4.314, 10.114], [8.094, 10.338, 11.374], [8.652, 5.602, 10.988], [9.976, 4.324, 5.863], [4.895, 9.647, 8.584], [7.15, 6.618, 8.496], [6.222, 2.207, 5.702], [0.424, 5.581, 15.005], [1.245, 7.75, 10.705], [7.487, 4.775, 5.43], [0.604, 3.731, 7.988], [3.409, 4.463, 6.422], [5.507, 8.925, 7.265], [6.265, 3.812, 5.988], [4.853, 2.606, 11.138], [10.22, 8.524, 12.82], [0.049, 7.833, 8.285], [2.134, 4.329, 13.387], [2.859, 7.511, 6.884], [7.613, 5.447, 12.285], [9.984, 9.557, 6.284], [6.397, 1.019, 14.205], [9.77, 0.587, 6.776], [8.901, 3.558, 20.556], [1.908, 8.809, 20.563], [7.151, 10.222, 21.041], [3.651, 1.163, 22.57], [5.343, 6.994, 16.627], [3.882, 0.573, 17.042], [9.329, 4.144, 14.836], [5.403, 2.31, 22.144], [4.887, 9.358, 16.606], [4.906, 9.714, 13.911], [3.657, 8.854, 22.521], [1.824, 8.74, 18.46], [5.717, 6.989, 13.767], [1.904, 6.087, 20.753], [7.154, 6.413, 22.565], [8.947, 6.86, 16.956], [7.153, 4.972, 21.04], [1.904, 3.559, 20.559], [2.021, 10.286, 16.978], [5.406, 3.556, 20.557], [3.652, 10.222, 21.045], [3.687, 4.658, 18.947], [8.903, 8.807, 20.559], [7.107, 5.884, 17.072], [0.155, 6.413, 22.568], [5.402, 0.835, 20.756], [7.154, 1.164, 22.566], [8.418, 7.382, 13.838], [0.28, 6.01, 17.221], [0.133, 9.869, 18.974], [8.902, 2.31, 22.141], [3.654, 3.604, 22.515], [3.684, 9.938, 18.912], [1.905, 7.558, 22.145], [1.904, 0.836, 20.755], [0.153, 1.164, 22.568], [3.655, 6.411, 22.566], [5.737, 1.378, 17.854], [7.493, 5.418, 15.014], [3.475, 2.284, 18.078], [0.153, 10.224, 21.044], [3.654, 4.972, 21.039], [9.173, 8.555, 18.244], [0.138, 4.743, 18.91], [5.272, 3.363, 18.447], [1.828, 3.329, 18.503], [7.158, 4.524, 18.754], [9.08, 4.284, 16.789], [3.73, 7.341, 18.675], [5.404, 7.559, 22.141], [1.903, 2.31, 22.143], [0.152, 8.855, 22.519], [5.339, 8.452, 18.381], [2.417, 8.796, 14.972], [8.064, 3.022, 13.874], [8.903, 0.834, 20.753], [3.586, 5.888, 17.193], [5.402, 8.807, 20.557], [4.373, 8.106, 14.898], [7.14, 7.503, 18.434], [5.404, 6.084, 20.751], [0.147, 7.379, 18.795], [7.151, 8.855, 22.516], [0.278, 2.187, 18.316], [7.153, 3.606, 22.517], [5.31, 4.531, 16.911], [0.15, 3.606, 22.515], [0.153, 4.974, 21.041], [8.904, 7.559, 22.144], [8.904, 6.086, 20.754], [1.918, 7.17, 17.098], [9.129, 3.206, 18.502], [8.003, 1.673, 18.075], [7.08, 10.081, 18.731], [1.164, 2.012, 12.822], [0.716, 1.689, 14.103], [6.96, 0.843, 18.186], [5.153, 0.452, 14.404], [1.915, 4.6, 16.999], [0.117, 2.67, 14.839], [8.876, 8.408, 13.092], [4.245, 1.121, 15.194]]}, "structure_after_r2SCAN": {"cell_angstrom": [10.5, 10.5, 28.0], "elements": "O O O O O O Si O Si Si Si O O O O O Si Si Si O O O O O O Si Si Si O O O Si O O O O Si O O O O Si O O O O Si Si O O Si Si O O Si O O O O O Si Si Si Si O O O Si O O O Si O O Hf O O Hf Hf Hf O O O Hf O O O O Hf O O O Hf O O Hf O O O O Hf O Hf O O Hf O O O O O O Hf Hf Hf O Hf Hf O O O Hf Hf O Hf O O O Hf O Hf O O O O O O O O Hf Hf O O Hf O O O B B B O O B O", "tags": "0100011001001011101011011001110111101000011011110111000011000001101010102222111211211221221221212221112212222111221111111222111212112121212222111111111111", "positions_angstrom": [[2.609, 7.785, 8.467], [8.09, 9.27, 12.526], [5.663, 5.964, 8.684], [4.306, 8.141, 6.519], [8.296, 1.01, 6.356], [7.82, 1.285, 11.736], [7.047, 1.943, 13.005], [8.242, 5.737, 7.679], [5.286, 4.387, 8.618], [7.245, 6.172, 13.49], [10.488, 8.053, 6.633], [6.395, 3.799, 7.609], [0.956, 0.266, 14.441], [2.153, 3.563, 5.899], [5.39, 3.692, 10.047], [1.408, 9.99, 9.378], [1.986, 3.171, 12.001], [8.825, 5.439, 6.193], [1.312, 8.368, 9.208], [3.838, 4.085, 7.956], [5.082, 1.045, 10.503], [1.805, 6.638, 12.861], [0.274, 1.742, 6.189], [5.785, 2.77, 12.414], [3.364, 5.95, 14.846], [6.728, 1.001, 6.686], [0.624, 3.317, 6.433], [2.026, 5.53, 14.008], [7.895, 6.624, 9.956], [9.692, 10.232, 10.769], [6.477, 1.127, 8.314], [5.864, 0.148, 9.436], [10.002, 6.167, 11.601], [7.074, 9.841, 10.161], [3.356, 2.663, 11.372], [6.797, 8.0, 7.703], [0.272, 3.561, 9.633], [1.538, 8.068, 6.115], [9.853, 0.628, 8.383], [2.889, 5.972, 6.444], [6.051, 10.086, 6.262], [0.599, 7.27, 12.024], [0.453, 1.997, 10.056], [4.785, 4.361, 5.539], [10.575, 8.8, 16.185], [1.289, 4.098, 10.812], [1.336, 9.497, 15.384], [0.158, 0.461, 9.72], [9.567, 6.902, 5.895], [9.314, 4.263, 10.022], [8.163, 10.284, 11.282], [8.704, 5.545, 10.881], [9.976, 4.324, 5.863], [4.895, 9.647, 8.584], [7.15, 6.618, 8.496], [6.222, 2.207, 5.702], [0.562, 5.401, 14.811], [1.264, 7.803, 10.684], [7.487, 4.775, 5.43], [0.604, 3.731, 7.988], [3.409, 4.463, 6.422], [5.507, 8.925, 7.265], [6.265, 3.812, 5.988], [4.912, 2.549, 11.081], [10.305, 8.415, 12.854], [0.049, 7.833, 8.285], [2.276, 4.124, 13.272], [2.859, 7.511, 6.884], [7.708, 5.266, 12.166], [9.984, 9.557, 6.284], [6.466, 0.811, 13.983], [9.77, 0.587, 6.776], [9.122, 3.229, 20.281], [2.129, 8.48, 20.288], [7.373, 9.893, 20.766], [3.873, 0.834, 22.295], [5.534, 6.747, 16.387], [4.04, 0.313, 16.774], [9.426, 3.987, 14.602], [5.624, 1.98, 21.869], [5.071, 9.115, 16.311], [5.001, 9.495, 13.602], [3.878, 8.525, 22.246], [2.025, 8.465, 18.198], [5.773, 6.771, 13.532], [2.126, 5.758, 20.478], [7.375, 6.084, 22.29], [9.145, 6.612, 16.718], [7.374, 4.643, 20.765], [2.125, 3.23, 20.284], [2.184, 10.033, 16.746], [5.627, 3.227, 20.282], [3.874, 9.892, 20.769], [3.904, 4.365, 18.672], [9.124, 8.478, 20.284], [7.3, 5.627, 16.866], [0.376, 6.084, 22.292], [5.623, 0.506, 20.48], [7.375, 0.835, 22.291], [8.416, 7.289, 13.69], [0.474, 5.758, 16.992], [0.343, 9.594, 18.711], [9.123, 1.981, 21.866], [3.876, 3.275, 22.24], [3.902, 9.646, 18.632], [2.127, 7.229, 21.87], [2.125, 0.507, 20.48], [0.374, 0.835, 22.293], [3.876, 6.082, 22.291], [5.919, 1.072, 17.566], [7.603, 5.26, 14.819], [3.676, 2.023, 17.788], [0.374, 9.894, 20.769], [3.875, 4.643, 20.764], [9.368, 8.305, 17.969], [0.342, 4.449, 18.645], [5.486, 3.075, 18.17], [2.027, 3.057, 18.212], [7.355, 4.229, 18.524], [9.199, 4.055, 16.55], [3.944, 7.049, 18.424], [5.625, 7.23, 21.866], [2.125, 1.98, 21.868], [0.374, 8.526, 22.244], [5.534, 8.178, 18.091], [2.523, 8.606, 14.712], [8.119, 2.838, 13.765], [9.124, 0.504, 20.478], [3.799, 5.622, 16.935], [5.623, 8.478, 20.281], [4.481, 7.919, 14.64], [7.326, 7.213, 18.208], [5.625, 5.755, 20.476], [0.347, 7.121, 18.535], [7.372, 8.526, 22.241], [0.478, 1.927, 17.969], [7.375, 3.277, 22.242], [5.527, 4.266, 16.659], [0.372, 3.277, 22.239], [0.374, 4.645, 20.766], [9.125, 7.23, 21.869], [9.125, 5.757, 20.478], [2.114, 6.918, 16.853], [9.328, 2.917, 18.22], [8.177, 1.406, 17.812], [7.296, 9.785, 18.425], [1.252, 1.843, 12.635], [0.818, 1.527, 13.919], [7.147, 0.555, 17.9], [5.226, 0.224, 14.126], [2.117, 4.349, 16.73], [0.209, 2.522, 14.624], [8.939, 8.343, 13.029], [4.303, 0.864, 14.923]]}, "run_times": ["melt and quench of 2 cells with the learned potential PET-MAD, 64 runs (154 atoms): 2,157 to 5,452 s each on 4 vCPUs (AMD EPYC, Intel Xeon).", "r²SCAN relaxation, 128 runs (154 atoms): 102 to 802 s each on 16 vCPUs (AMD EPYC, Intel Xeon).", "HSE06 single point, 4 runs (154 atoms): 323 to 417 s each on 16 vCPUs (AMD EPYC)."]}